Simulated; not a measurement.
{"formula": "SiO2", "space_group": "P3_221", "property": "point defect", "of": {"defect": "Ga on Si's site"}, "method": {"name": "DD-RSH-CAM supercell at one k-point, with the atoms relaxed from where r²SCAN left them after a search in PBEsol, and corrected for its size, with r²SCAN's changes of energy in a larger supercell of 162 atoms", "program": "VASP 6.6.1, with our DFT code for the band gap and the permittivities, and pydefect 0.10.1 for the correction", "known_error": "Four deep acceptors' levels were 0.4 to 1.2 eV deeper than measured; those tests had no larger supercell and no relaxation in the hybrid. This method failed a later check on impurities of many sorts, though it would have passed without the cases in Ge. It missed 6 of 24 measured levels, and we allowed at most a fifth. With each missed one put at a band edge, it was off by 19% of the gap on average, and a guess of mid-gap by 28%. That leaves out 82 more, which it hadn't settled or hadn't been run for. Of the 17 in hosts other than Ge it missed 3, and was off by 14%, against that guess's 25%."}, "notes": ["Charges from +3 to −1 were calculated, in a supercell of 72 atoms whose images lie 9.8 Å apart. There, at one mean-value k-point, away from Γ, VASP relaxed 25 defect structures with PBEsol, and then, with r²SCAN, the best at each charge that the defect held. A relaxation stops, often at its first step in the second functional, once it is predicted to gain under 4 meV more in the first or 8 meV in the second, and that gain is counted. One that runs out of steps may have up to 50 meV left. The size correction (after Kumagai and Oba) uses a static permittivity of 4.4 to 4.6 by axis.", "No charge more negative than −1 was calculated, so any level at which this Ga takes electrons into its own s shell is missing. Each charge's spin was chosen at a k-point that splits degenerate levels, and in PBEsol unless another came close there, so a higher one may be the true one. Only the nearest neighbours are listed, so longer bonds may be left out.", "In our tests on nine oxides of Zn, Cd or main-group metals, DD-RSH-CAM's gap was always wider than the measured one, by 0.7 eV on average. So this gap may be too wide, and levels may lie nearer one edge or both than is given.", "The remaining notes are on the crystal's structure and ground state.", "The gap in r²SCAN is typically 20 to 30% too narrow, by our tests."], "caution": "Some of these results are doubtful; see the notes after them.", "structure": {"cell": {"a": 4.923, "c": 5.418}, "sites": [["Si", "3a", 0.4693, 0, "2/3"], ["O", "6c", 0.1448, 0.7315, 0.5483]], "relaxed_in": "r²SCAN", "starting_structure": "a measured one from the Crystallography Open Database"}, "values": {"host_band_gap_eV": 10.94, "stable_charges": [2, 1, 0, -1], "further_charges_may_be_stable": true, "transition_levels": [{"charges": "+2/+1", "above_valence_band_eV": 1.2, "below_conduction_band_eV": 9.74}, {"charges": "+1/0", "above_valence_band_eV": 2.32, "below_conduction_band_eV": 8.62}, {"charges": "0/-1", "above_valence_band_eV": 3.74, "below_conduction_band_eV": 7.2}], "capture_of_a_carrier": {"charge_before": 0, "captures": "electron", "zero_phonon_line_eV": 7.2, "relaxation_energy_eV": 1.92, "mean_phonon_energy_meV": 84, "huang_rhys_factor": 23.0, "classical_barrier_to_nonradiative_capture_eV": 3.62, "emission_peak_if_radiative_eV": 5.28, "emission_width_at_300_K_eV": 0.98}}, "ground_state": {"method": "r²SCAN", "program": "our DFT code", "energy_above_hull_meV_per_atom": 0, "magnetic_order": "none"}, "notes_on_the_results": {"notes": ["VASP then relaxed the perfect cell and six of the defect's structures in DD-RSH-CAM, on the same lattice. The perfect cell's atoms moved by up to 0.12 Å, which gained 1.12 eV, and the defect's structures were given the same moves beforehand. The valence-band top is the perfect cell's highest level, moved by r²SCAN's step from its k-point to the true top. The gap of 10.94 eV is DD-RSH-CAM's by our DFT code on r²SCAN's structure, plus the 0.09 eV by which relaxing widened it at the cell's k-point. DD-RSH-CAM's share of exact exchange falls from 100% at short range to 42% at long range, which is the inverse of the crystal's electronic permittivity, and is half way between at 0.3 Å.", "With r²SCAN, VASP also relaxed the states that are stable or nearly so in a larger supercell, of 162 atoms whose images lie 13.8 Å apart, and corrected them likewise. That changed their energies by −0.04 eV at 0 and 0.00 eV at −1. DD-RSH-CAM wasn't run in that cell, and its energies at those charges are given the same changes.", "As the Fermi level rises through the gap, the defect's charge goes from +2 to +1, then 0, then −1. (+2/+1) lies 1.20 eV above the valence-band top and 9.74 eV below the conduction-band bottom. (+1/0) lies 2.32 eV above the valence-band top and 8.62 eV below the conduction-band bottom. (0/−1) lies 3.74 eV above the valence-band top and 7.20 eV below the conduction-band bottom.", "Counting from the valence-band top, the study from r²SCAN's energies, in HSE06's gap of 7.8 eV, has (0/−1) at 2.59 eV. That puts (0/−1) 5.19 eV below HSE06's conduction-band bottom. That study's energy at a charge of 0 isn't plain r²SCAN's, whose self-interaction tends to spread a carrier. The trapped hole's energy is taken from its orbital, as calculated in the same structure without that carrier.", "At a charge of −1, it has 4 O at 1.78 Å, where Si had 4 O at 1.59 Å. At a charge of 0, with one unpaired electron and 90% of the atoms' spin on one O, it has 4 O at 1.73 to 2.01 Å, where Si had 4 O at 1.59 Å, and lies 0.3 Å off the site. At a charge of +1, with two unpaired electrons and 89% of the atoms' spin on two O, it has 4 O at 1.71 to 1.93 Å, where Si had 4 O at 1.59 Å. At a charge of +2, with three unpaired electrons and 88% of the atoms' spin on three O, it has 4 O at 1.69 to 1.88 Å, where Si had 4 O at 1.59 Å.", "At a charge of +3 the run of a structure that isn't among the stable ones in r²SCAN didn't finish soundly, and is left out.", "The defect's own relaxation in DD-RSH-CAM gained 2.08 eV at +2, 1.55 eV at +1, 0.10 eV at 0 and 0.04 eV at −1. With self-interaction taken out, the study in r²SCAN traps a hole 2.59 eV from the valence-band top, at a charge of 0. Methods can differ by half an eV or more on such a carrier, even on one structure.", "At a charge of 0 the defect can capture an electron from the conduction-band bottom, which frees 7.20 eV. The atoms then move, by 2.6 amu^½ Å in mass-weighted distance, and give 1.92 eV to phonons, so the emission peaks at 5.28 eV. Of that relaxation, 0.40 eV is the correction for the cell's size, mostly for the ions' polarisation beyond it. The motion and its forces are only those within the cell. By the forces that set off that motion, the phonons' mean energy is 84 meV, and so the Huang–Rhys factor is 23. That makes the band 0.94 eV wide at half its height in the cold, and 0.98 eV at 300 K. The two states' parabolas cross 3.6 eV up, which is the classical barrier to capture without light. Any error in DD-RSH-CAM's gap passes into these energies. Stiff modes rule the phonons' mean energy, so the Huang–Rhys factor is a lower bound. This hybrid's light wasn't checked against measurement.", "At a charge of +3 at least one starting structure didn't settle, or rearranged the whole cell, and is left out.", "No starting structure put a second hole into the first one's distortion, so a state with two may lie lower than any here, which would deepen its level or add one.", "The functionals r²SCAN, HSE06 and DD-RSH-CAM agree that this defect can turn negative (an acceptor level), but not on whether it can also turn positive (a donor level): in r²SCAN and HSE06 it is stable at a charge of 0 and −1; in DD-RSH-CAM at +2, +1, 0 and −1. A level counts here however deep it is, and needn't dope the crystal. Further charges may be stable in each. The one level that can be compared is (0/−1): r²SCAN, HSE06 and DD-RSH-CAM put it 33%, 18% and 34% of the way up their gaps, and differ by 16% of the gap. These results aren't independent: each hybrid starts from r²SCAN's structures and spins and tries no other charge, and r²SCAN takes HSE06's band edges."]}, "run_times": {"this_property": ["Our DFT code, r²SCAN DFPT permittivity and Born charges with their ground state (9 atoms, 5×5×5 k-mesh, further k-points of its own for the field's response): 7 s on 4 vCPUs (AMD EPYC 9R45).", "Our DFT code, RPA@r²SCAN dielectric matrix at one q-point with its ground state (9 atoms, 9 k-points, 1,021 empty bands, 150 eV screening cutoff): 10 s on 16 vCPUs (AMD EPYC).", "Our DFT code, DD-RSH-CAM single point (9 atoms, 4×4×4 k-mesh): 12 s on 16 vCPUs (AMD EPYC).", "Our DFT code, DD-RSH-CAM's screened stand-in single point with band energies (9 atoms, 4×4×4 k-mesh, bands at 3 k-points): 17 s on 16 vCPUs (AMD EPYC).", "Our DFT code, r²SCAN single point (9 atoms, 5×5×5 k-mesh): 3 s on 4 vCPUs (AMD EPYC).", "Our DFT code, HSE06 single point with band energies (9 atoms, 4×4×4 k-mesh, bands at 3 k-points): 11 s on 16 vCPUs (AMD EPYC).", "Our DFT code, r²SCAN single point with band energies (9 atoms, 180 k-points, bands at 4 k-points): 4 s on 4 vCPUs (AMD EPYC).", "Our DFT code, r²SCAN DFPT Γ-point phonons, permittivity and Born charges with their ground state (9 atoms, 5×5×5 k-mesh, further k-points of its own for the field's response): 11 s on 16 vCPUs (AMD EPYC).", "pydefect, finite-size charge corrections, 42 runs: 2 to 3 s each on 4 vCPUs, summing to 97 s.", "Its runs, timed or not, include those on the perfect crystal, and the semilocal search for the defect's structures."]}}